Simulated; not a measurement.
{"formula": "Ba3In2P4", "space_group": "C2/c", "property": "point defect", "of": {"defect": "C on P's site", "site": ["P", "8f", 0.1581, 0.0854, 0.568]}, "method": {"name": "HSE06 supercell at one k-point, with the atoms held where r²SCAN+rVV10 left them after a search in PBEsol, and corrected for its size", "program": "VASP 6.6.1, with our DFT code for the band gap and the permittivities, and pydefect 0.10.1 for the correction"}, "notes": ["Charges from +3 to −1 were calculated, in a supercell of 54 atoms whose images lie 10.9 Å apart. There, at one mean-value k-point, away from Γ, VASP relaxed 17 defect structures with PBEsol, and then, with r²SCAN+rVV10, the best at each charge that the defect held. A relaxation stops, often at its first step in the second functional, once it is predicted to gain under 4 meV more in the first or 8 meV in the second, and that gain is counted. One that runs out of steps may have up to 50 meV left. The size correction (after Kumagai and Oba) uses a static permittivity of 16 to 21 by axis. Of two sites it is on the one that is lowest at a charge of −1, by 0.69 eV in PBEsol. Its other charges were started only there, and on another site its levels may differ.", "VASP then ran HSE06 on six of the defect's structures and on the perfect cell, with the atoms held. Those are the states that were stable in r²SCAN or might become so, and the hybrid hasn't tested any other charge. The valence-band top is the perfect cell's highest level, moved by r²SCAN's step from its k-point to the true top, and the gap of 1.8 eV is HSE06's by our DFT code.", "Only the nearest neighbours are listed, so longer bonds may be left out.", "The remaining notes are on the crystal's structure and ground state.", "The gap in r²SCAN+rVV10 is typically 20 to 30% too narrow, by our tests."], "caution": "Some of these results are doubtful; see the notes after them.", "values": {"host_band_gap_eV": 1.82, "stable_charges": null, "transition_levels": [{"charges": "+3/+2", "above_valence_band_eV": 0.06, "below_conduction_band_eV": 1.76}, {"charges": "+2/0", "above_valence_band_eV": null, "below_conduction_band_eV": null}, {"charges": "0/-1", "above_valence_band_eV": 0.56, "below_conduction_band_eV": 1.26}]}, "structure": {"cell": {"a": 14.012, "b": 10.871, "c": 7.07, "beta": 90.14}, "sites": [["Ba", "4e", 0, 0.0989, 0.25], ["Ba", "8f", 0.1225, 0.3705, 0.5438], ["In", "8f", 0.2037, 0.1224, 0.9158], ["P", "8f", 0.1162, 0.3253, 0.027], ["P", "8f", 0.1581, 0.0854, 0.568]], "relaxed_in": "r²SCAN+rVV10", "starting_structure": "a calculated one from the Materials Project"}, "ground_state": {"method": "r²SCAN+rVV10", "program": "our DFT code", "energy_above_hull_meV_per_atom": 0, "magnetic_order": "none"}, "notes_on_the_results": {"notes": ["The study in r²SCAN has these doubts. The closed shell at a charge of +1 came out unstable beside a stable open one, from whose structure it wasn't started. So a lower form or spin of it may have been missed, and its energy and levels aren't settled. The hybrid ran only on its structures, so a level beside a charge of +1 isn't settled here either.", "As the Fermi level rises through the gap, the defect's charge seems to go from +3 to +2, then 0, then −1. (+3/+2) lies 0.06 eV above the valence-band top and 1.76 eV below the conduction-band bottom. (+2/0) isn't settled, and came out 0.25 eV above the valence-band top and 1.57 eV below the conduction-band bottom. It takes more than one electron at once (negative U), and there the charge +1 lies 0.54 eV higher. (0/−1) lies 0.56 eV above the valence-band top and 1.26 eV below the conduction-band bottom.", "Counting from the valence-band top, the study from r²SCAN+rVV10's energies, in the same gap, has (+2/0) at 0.14 eV; (0/−1) at 0.54 eV. Not all of that study's levels are settled.", "At a charge of −1, it has 2 In at 2.26 to 2.28 Å and 4 Ba at 2.91 to 3.13 Å, where P had 2 In at 2.58 Å and 4 Ba at 3.14 to 3.25 Å. At a charge of 0, with one unpaired electron and 74% of the atoms' spin on one C, it has 2 In at 2.29 Å and 4 Ba at 3.03 to 3.22 Å, where P had 2 In at 2.58 Å and 4 Ba at 3.14 to 3.25 Å. At a charge of +2, with one unpaired electron and 60% of the atoms' spin on one C, it has 1 P at 1.80 Å, 1 In at 2.22 Å and 2 Ba at 2.83 to 3.00 Å, where P had 2 In at 2.58 Å and 4 Ba at 3.14 to 3.25 Å (of which 2 Ba are now 3.60 to 3.67 Å away and 1 In is now 4.47 Å away), and lies 1.4 Å off the site, and one P atom has moved 0.8 Å towards the defect's site. At a charge of +3, it has 1 P at 1.70 Å, 1 In at 2.25 Å and 2 Ba at 2.87 to 3.20 Å, where P had 2 In at 2.58 Å and 4 Ba at 3.14 to 3.25 Å (of which 2 Ba are now 3.67 to 3.75 Å away and 1 In is now 4.42 Å away), and lies 1.4 Å off the site, and one P atom has moved 1.0 Å towards the defect's site.", "That near the valence-band top, and at so high a charge, (+3/+2) and (+2/0) may not lie in the gap at all, given the error of the correction for the cell's size.", "The remaining notes are on the crystal's structure and ground state.", "Learned potentials relaxed some other structures of this formula and put them higher, and DFT didn't calculate them, so one may still be lower."], "on_the_method": {"known_error": "Only two deep acceptors' levels were checked, which were 0.06 and 0.13 eV deeper than measured."}}, "run_times": {"this_property": ["Our DFT code, r²SCAN single point (18 atoms, 24 k-points): 9 s on 4 vCPUs (AMD EPYC).", "Our DFT code, r²SCAN single point (18 atoms, 90 k-points): 9 s on 16 vCPUs (AMD EPYC).", "Our DFT code, r²SCAN single point with band energies, 3 runs (18 atoms, 24 k-points): from 9 s (bands at 15 k-points) to 17 s (bands at 58 k-points) on 16 vCPUs (AMD EPYC), summing to 36 s.", "Our DFT code, HSE06 single point with band energies (18 atoms, 30 k-points, bands at 3 k-points): 4.6 min on 32 vCPUs (AMD EPYC).", "Our DFT code, r²SCAN single point with band energies (18 atoms, 36 k-points, bands at 4 k-points): 23 s on 4 vCPUs (AMD EPYC).", "Our DFT code, r²SCAN DFPT Γ-point phonons, permittivity and Born charges with their ground state (18 atoms, 30 k-points, further k-points of its own for the field's response): 2.4 min on 16 vCPUs (AMD EPYC).", "pydefect, finite-size charge corrections, 28 runs: 2 to 3 s each on 4 vCPUs, summing to 69 s.", "Its runs, timed or not, include those on the perfect crystal, and the semilocal search for the defect's structures."]}}